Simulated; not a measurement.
{"step": "AlH(CH3)2Cl* + RuCl3* → Al(CH3)2Cl* + RuHCl3*", "face": "RuAl(100)", "about": "Part of a network of reactions for the thermal atomic layer deposition of RuAl on itself. The slab was cut from the crystal at rev-vdW-DF2's lattice (a = 2.993 Å), and is 8.8 Å thick, with its lowest 57% of atoms held and Al outermost. In rev-vdW-DF2 it had the lowest surface energy of 8 endings of 5 low-index faces that aren't polar, each in its smallest cell, at chemical potentials midway between those of the film's equilibria with its two neighbouring solids. In rev-vdW-DF2's tests of this slab with Cl, CO and an adatom, a finer k-mesh than the energies' moved an energy of adsorption by up to 0.02 eV (0.9%), a wider cell (where the site was the same) by 0.02 eV (0.9%), and more held layers by 0.02 eV (1.2%), where the percentages are of those energies' mean size.", "method": "Plane-wave PAW DFT in our DFT code. rev-vdW-DF2 made the structures and vibrations, from starts that learned potentials proposed, and r²SCAN+rVV10, optB88-vdW and RPBE are single points on those structures. optB88-vdW is close kin to rev-vdW-DF2, so their agreement shows little, and RPBE has no dispersion, so it binds large fragments too weakly. A star marks what is adsorbed. Each fragment is alone in its cell on a clean face, where a film that grows is crowded and rough. Energies are electronic, with no zero-point energy unless they say so. The slab is Al48Ru36, with its lowest 48 atoms held, in a cell of 1.07 nm² by 27.5 Å, with a dipole correction. Its k-mesh is 2×2 shifted for structures and 3×3 for energies, which are extrapolated from a Gaussian smearing of 0.2 eV. Each energy had a search for lower electronic states. rev-vdW-DF2's also tested for a magnet, and the other methods have spin only where it found one. Wavenumbers are with the slab held still, so by the reduced mass the stretch of a bond to one of its atoms is too low, by up to about half where that atom is much the lighter. Reactants and products are each at their lowest found, and apart, from runs that aren't among those timed here. For a metal complex that any cycle doses, a whole silane, H2, O2, O3 and N2O, that is only among the forms in which it lands from the gas. Atoms count as bonded within 1.22 times the sum of their covalent radii plus 0.1 Å, and hollows of different stacking aren't told apart.", "search": "The learned potential PET-MAD began 18 scans and 40 guesses with the bonds half made, and refined the lowest, which it also tried at 24 other places. Another learned potential climbed from 32 copies of the lowest tops. DFT tried 3 of the lowest paths, and a lower one may exist. Moves between sites and conformers are taken to be faster than the step. One calculator jumped between all these structures, which is the likely cause of any warning on its trajectory's energy.", "known_errors": ["Against 15 barriers of small molecules on Ru, Rh, Ir and NiAl, derived from measurements (three are those of functionals that match molecular beams, one of them RPBE), the mean absolute error was 0.41 eV (46% of the mean size) in rev-vdW-DF2, 0.50 (55%) in r²SCAN+rVV10, 0.35 (39%) in optB88-vdW and 0.16 (18%) in RPBE. On average rev-vdW-DF2 put the 7 from the gas 0.56 eV (77%) too low, the 5 splittings on the surface 0.29 eV (31%) too low and the 3 recombinations 0.28 eV (22%) too high. In rev-vdW-DF2, 29 differences between them of over 0.2 eV (0.87 on average) were 58% off, and 86% had the right sign. So rev-vdW-DF2 missed our pass mark (0.2 eV and 25%, with differences under 50% off and 85% right in sign). RPBE met it. Trends between faces are barely tested. No measured case had a halogen, a precursor or a large ligand, or was on Mo or a silicide.", "In all 26 whole reactions that were checked against tabulated enthalpies (of metal halides, carbonyls and RuO₄), all four methods put the way from the gaseous precursor to the film too far uphill, by a mean 1.6 to 1.9 eV a molecule (47% to 57% of the mean size). Their spread doesn't show this error, and how it's shared among the steps is unknown.", "A random 162 steps were searched again on PET-MAD alone, about three times as hard and from another seed. In rev-vdW-DF2 its top was over 0.1 eV lower (about 14% of a typical barrier) in 24, and that much higher in 11. Only 10 of the lower ones were converged saddles that lead to the products, and those were at most 0.5 eV lower.", "As a test of the program alone, VASP made r²SCAN+rVV10 single points on the same structures for 1099 steps of smaller fragments without spin. Its barriers differed from our DFT code's by a mean 0.004 eV (0.6% of their mean size), and by at most 0.03."], "outcome": "The top is a saddle that was converged on DFT's forces, with a negative curvature along its mode. DFT relaxations from its two sides gave the structures before and after it. Those could stop at 0.05 eV/Å, so either may be a shelf and no true minimum.", "top_above_the_reactants_eV": {"rev-vdW-DF2": 0.81, "r²SCAN+rVV10": 0.61, "optB88-vdW": 0.86, "RPBE": 1.05, "range": "0.44 eV, 53% of their mean size (0.25 eV without RPBE)"}, "reaction_energy_eV": {"rev-vdW-DF2": -0.47, "r²SCAN+rVV10": -0.67, "optB88-vdW": -0.44, "RPBE": -0.48, "range": "0.23 eV, 45% of their mean size (0.23 eV without RPBE)", "signs": "agree"}, "rates": {"about": "By transition-state theory, at kT/h over the highest in free energy of the top and the two sides, with no tunnelling, diffusion or count of equivalent paths. Where two fragments meet, a constant is per site, and is to be multiplied by both coverages. The adsorbate's atoms vibrate harmonically on a rigid slab, with imaginary modes and those under 50 cm⁻¹ raised to that, which understates the entropy of what is loosely bound.", "°C": [200, 300, 400], "forward": {"rev-vdW-DF2_zero_point_change_to_the_top_eV": -0.02, "rev-vdW-DF2_prefactor_over_the_top_at_300_°C_per_s": "3.5e+11", "log10_rate_constant_per_s": {"rev-vdW-DF2": [3.1, 4.5, 5.6], "r²SCAN+rVV10": [5.3, 6.4, 7.1], "optB88-vdW": [2.6, 4.2, 5.2], "RPBE": [0.5, 2.4, 3.8], "range": [4.8, 4.0, 3.3], "range_without_RPBE": [2.7, 2.2, 1.9]}}, "backward": {"rev-vdW-DF2_zero_point_change_to_the_top_eV": -0.06, "rev-vdW-DF2_prefactor_over_the_top_at_300_°C_per_s": "2.0e+12", "log10_rate_constant_per_s": {"rev-vdW-DF2": [-0.8, 1.5, 3.1], "r²SCAN+rVV10": [-0.8, 1.5, 3.1], "optB88-vdW": [-1.0, 1.3, 3.0], "RPBE": [-3.4, -0.7, 1.3], "range": [2.6, 2.2, 1.8], "range_without_RPBE": [0.2, 0.2, 0.1]}}}, "in_rev-vdW-DF2": {"apart": {"AlH(CH3)2Cl*": "Al to 4 Al and 1 Ru; C to 1 Al; Cl to 1 Al; H to 1 Al", "RuCl3*": "Ru to 4 Al and 1 Ru; Cl to 1 Al (×3)", "Al(CH3)2Cl*": "Al to 4 Al and 1 Ru; C to 1 Al; Cl to 1 Al", "RuHCl3*": "Ru to 4 Al; Cl to 1 Al (×3); H to 1 Al"}, "along_the_path": {"before": {"eV_against_the_top_on_the_structures_mesh": -0.04, "parting_Al1–H11_Å": 1.74, "forming_H11–Ru12_Å": 2.75, "bonded": "Al to 4 Al and 1 Ru; C to 1 Al (×2); Cl to 1 Al (×3); H to 1 Al; Ru to 4 Al"}, "top": {"eV_against_the_top_on_the_structures_mesh": 0.0, "parting_Al1–H11_Å": 1.88, "forming_H11–Ru12_Å": 2.48, "bonded": "Al to 4 Al and 1 Ru; C to 1 Al (×2); Cl to 1 Al (×3); H to 1 Al; Ru to 4 Al"}, "after": {"eV_against_the_top_on_the_structures_mesh": -1.09, "parting_Al1–H11_Å": 2.47, "forming_H11–Ru12_Å": 1.66, "bonded": "Al to 4 Al and 1 Ru; C to 1 Al; Cl to 1 Al (×4); H to 1 Al; Ru to 4 Al"}}, "at_the_top": {"bonds_to_the_slab_Å": {"Al1–Al(s)": [2.63, 2.64, 2.66, 2.84], "Al1–Ru(s)": [2.68], "C2–Al(s)": [2.31], "C6–Al(s)": [2.33], "Cl10–Al(s)": [2.29], "H11–Al(s)": [1.73], "Ru12–Al(s)": [2.46, 2.72, 2.78, 2.85], "Cl13–Al(s)": [2.26], "Cl14–Al(s)": [2.26]}, "own_bonds_Å": {"Al1–C2": 2.1, "Al1–C6": 2.09, "Al1–Cl10": 2.44, "Al1–H11": 1.88, "Ru12–Cl13": 2.42, "Ru12–Cl14": 2.42, "Ru12–Cl15": 2.31}, "bader_charge_e": -3.25, "bader_charges_e": {"Al1": 2.16, "C2": -0.87, "C6": -0.87, "Cl10": -0.86, "Ru12": -0.26, "Cl13": -0.72, "Cl14": -0.71, "Cl15": -0.49}, "work_function_eV": {"clean": 3.36, "with_it": 4.82}, "d_band_centre_of_the_bonded_atoms_when_clean_eV": -1.24, "moment_of_the_cell_μB": 0.5, "largest_move_of_a_slab_atom_Å": 0.25, "wavenumbers_cm-1": "59i 43 53 61 89 91 118 129 137 148 150 183 193 207 222 223 225 227 250 264 278 288 293 322 407 451 500 517 659 665 762 787 1193 1200 1366 1370 1376 1379 1389 2873 2874 2935 2936 3009 3009", "structure_Å": "Al1 0.00 0.00 1.66; C2 -1.94 -0.22 2.45; H3 -2.53 -1.15 2.52; H4 -2.59 0.66 2.49; H5 -1.42 -0.23 3.43; C6 1.87 0.48 2.47; H7 1.40 0.29 3.46; H8 2.18 1.53 2.51; H9 2.75 -0.19 2.52; Cl10 0.40 -2.28 2.41; H11 -0.35 1.84 1.81; Ru12 -0.79 4.27 1.86; Cl13 1.57 4.52 2.34; Cl14 -3.09 3.68 2.35; Cl15 -1.02 5.74 3.63; Ru(s) 0.04 -0.14 -1.01; Al(s) 0.48 -2.35 0.13; Al(s) -0.40 2.08 0.09; Al(s) 2.18 0.30 0.17; Al(s) -2.12 -0.53 0.17; Al(s) -1.19 6.03 0.18; Al(s) 1.28 4.40 0.10; Al(s) -2.85 3.60 0.11"}}, "doubts": ["Some of these results are doubtful; see the notes after them."], "notes_on_the_results": {"doubts": ["RuCl3* is 0.34 eV higher in rev-vdW-DF2 in the lowest pose found with no bond past the usual limit."]}, "run_times": ["a search for a fragment's poses with the learned potential PET-MAD (95 atoms): 408 s on 16 vCPUs (AMD EPYC).", "a search for a step's saddles with the learned potential PET-MAD (99 atoms): 3,181 s on 16 vCPUs (AMD EPYC).", "rev-vdW-DF2 search for a saddle and its ends in our DFT code, with the learned potential PET-MAD choosing the steps, 2 runs (99 atoms): 536 to 1,569 s each on 16 vCPUs (AMD EPYC).", "rev-vdW-DF2 relaxation of a slab in our DFT code (84 atoms): 28 s on 16 vCPUs (AMD EPYC).", "rev-vdW-DF2 single point on a slab in our DFT code, with a search for lower electronic states, 3 runs (84 to 99 atoms): 16 to 553 s each on 16 vCPUs (AMD EPYC).", "r²SCAN+rVV10 single point on a slab in our DFT code, with a search for lower electronic states, 2 runs (84 to 99 atoms): 105 to 360 s each on 16 vCPUs (AMD EPYC).", "optB88-vdW single point on a slab in our DFT code, with a search for lower electronic states, 2 runs (84 to 99 atoms): 30 to 448 s each on 16 vCPUs (AMD EPYC).", "RPBE single point on a slab in our DFT code, with a search for lower electronic states, 2 runs (84 to 99 atoms): 25 to 268 s each on 16 vCPUs (AMD EPYC).", "searches for saddles and their ends with a learned potential, and not DFT (99 atoms): 30 s on one shared H100.", "rev-vdW-DF2 force constants of an adsorbate by finite differences in our DFT code, 3 runs (99 atoms): 943 to 1,070 s each on 16 vCPUs (AMD EPYC)."]}